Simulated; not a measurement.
{"formula": "CsPbRhCl6", "space_group": "P312", "property": "orbital make-up of the electronic states", "method": {"name": "r²SCAN+rVV10, with Löwdin's projections of the states", "program": "our DFT code", "known_error": "In our tests on 61 crystals, our DFT code and VASP agreed within 0.05 eV on a centre and 1 point on a share nine times in ten, but another choice of orbitals often changes a share by 10 to 60% of itself, and typically moves a centre by 0.1 eV, or by 0.3 for an early metal's d and 0.7 for a metal's p."}, "notes": ["Our DFT code projects the states on free atoms' orbitals, made orthogonal by Löwdin's method, and our own script averages over energy, so counts and shares are approximate.", "A shell's centre is the mean energy of the middle 80% of its filled states, over all its element's atoms, and its marks are the means around their 10% and 90% points. Its count includes its share of the bonds, so a formally empty shell has one too.", "Energies are from the valence-band top, and states are counted down to −12 eV, or −17 for Cs 5p, Pb 6s, Pb 6p and Cl 3p. A shell may have gaps between its marks, so its centre is a mean and needn't be a level. Weight in a distant band can pull a mark far out, and the centre too.", "The shares of the highest filled and the lowest empty state are means over any states that are degenerate with them. Those within 0.3 eV can differ, since a flatter band nearby can outweigh that state.", "The rest of the states lies in shells that aren't named, such as most elements' outer s, or in no orbital, as between the atoms. Most metals' empty p shells aren't projected on, so their neighbours' counts and shares take in part of that weight.", "The empty d shell of Cs isn't projected on, so the other atoms' shares take in part of that weight.", "These states are calculated without spin–orbit coupling, which would split Cs 5p and Pb 6p.", "The remaining notes are on the crystal's structure and ground state.", "In our tests on compounds of Rh, Ir, Pd, Pt or Au with oxygen or a halogen, the gap in r²SCAN+rVV10 was typically 30 to 50% narrower than HSE06's, which may itself be too wide."], "structure": {"cell": {"a": 6.911, "c": 7.347}, "sites": [["Cs", "1a", 0, 0, 0], ["Pb", "1d", "1/3", "2/3", 0.5], ["Rh", "1f", "2/3", "1/3", 0.5], ["Cl", "6l", 0.3931, 0.0576, 0.6901]], "relaxed_in": "r²SCAN+rVV10", "starting_structure": "a calculated one from the Alexandria database"}, "values": {"filled_shells": {"Cs 5p": {"electrons_per_atom": 6.0, "centre_eV": -7.22, "lower_mark_eV": -7.3, "upper_mark_eV": -6.8}, "Pb 6s": {"electrons_per_atom": 2.0, "centre_eV": -6.43, "lower_mark_eV": -7.9, "upper_mark_eV": -0.7}, "Pb 6p": {"electrons_per_atom": 1.2, "centre_eV": null, "lower_mark_eV": null, "upper_mark_eV": -1.6}, "Rh 4d": {"electrons_per_atom": 7.6, "centre_eV": -2.24, "lower_mark_eV": -4.5, "upper_mark_eV": -0.2}, "Cl 3p": {"electrons_per_atom": 5.4, "centre_eV": -2.62, "lower_mark_eV": -4.4, "upper_mark_eV": -1.1}}, "shares_within_0.3_eV_of_the_valence_band_top_percent": {"Cl 3p": 48, "Rh 4d": 41, "Pb 6s": 8, "the rest": 1}, "shares_within_0.3_eV_of_the_conduction_band_bottom_percent": {"Rh 4d": 50, "Cl 3p": 40, "Pb 6p": 3, "the rest": 7}, "shares_of_the_highest_filled_state_percent": {"Cl 3p": 50, "Rh 4d": 40, "Pb 6s": 9, "the rest": 1}, "shares_of_the_lowest_empty_state_percent": {"Rh 4d": 50, "Cl 3p": 36, "Pb 6p": 6, "the rest": 8}}, "ground_state": {"method": "r²SCAN+rVV10", "program": "our DFT code", "energy_above_hull_meV_per_atom": 97, "magnetic_order": "none"}, "notes_on_the_results": {"notes": ["Part of Pb 6p lies far down, among the s bands, which pull its lower mark down to −14.9 eV, and can pull its centre too, which comes out at −4.89 eV, so neither is given as a value.", "The highest energy at which Cs 5p holds most of the states is −7.09 eV, and the next band begins 2.45 eV above that."]}, "run_times": {"this_property": ["Our DFT code, r²SCAN+rVV10 single point with density of states (9 atoms, 100 k-points, 800-point k-mesh for the density of states): 25 s on 16 vCPUs (Intel Xeon)."]}}